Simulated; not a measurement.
{"formula": "CsGeB3O7", "space_group": "Pna2_1", "property": "the gap in a hybrid made for molecules, with unscreened exchange at long range", "method": {"name": "a long-range corrected hybrid, starting from the crystal as relaxed in r²SCAN", "program": "dft", "settings": {"hybrid": "CAM-B3LYP"}, "run_in": "CAM-B3LYP", "as_run": ["The DFT code calculated the crystal as relaxed in r²SCAN, with no atom moved, in CAM-B3LYP, which has 19% exact exchange at short range and 65% at long range, with parameters fitted to molecules."], "in_general": "CAM-B3LYP (Yanai et al., 2004) and LC-ωPBE (Vydrov and Scuseria, 2006) lack a crystal's screening. Spin–orbit coupling and zero-point motion are left out. Allowing for those, in our tests CAM-B3LYP's gaps were 1 to 3 eV too wide in semiconductors and main-group oxides, and LC-ωPBE's 4 to 5, reaching 5 and 7 with partly filled d shells. CAM-B3LYP was within about 1 eV in alkali halides and alkaline-earth fluorides. The DFT code gives the levels and the moments. Our own scripts find the band edges, taking levels between the k-mesh's points from a like hybrid of shorter range."}, "notes": ["The DFT code calculated the crystal as relaxed in r²SCAN, with no atom moved, in CAM-B3LYP, which has 19% exact exchange at short range and 65% at long range, with parameters fitted to molecules."], "values": {"band_gap_by_CAM-B3LYP_in_eV": 9.9}, "structure": {"cell": {"a": 9.58, "b": 9.855, "c": 7.018}, "sites": [["Cs", "4a", 0.0035, 0.1723, 0], ["Ge", "4a", 0.2275, 0.3891, 0.4876], ["B", "4a", 0.0411, 0.718, 0.9531], ["B", "4a", 0.1517, 0.5644, 0.1919], ["B", "4a", 0.1733, 0.509, 0.8612], ["O", "4a", 0.0744, 0.6741, 0.1477], ["O", "4a", 0.0932, 0.6159, 0.8129], ["O", "4a", 0.1043, 0.8507, 0.9147], ["O", "4a", 0.1095, 0.2625, 0.4307], ["O", "4a", 0.1856, 0.5459, 0.3802], ["O", "4a", 0.1997, 0.4767, 0.0523], ["O", "4a", 0.2356, 0.4222, 0.7346]], "relaxed_in": "r²SCAN", "starting_structure": "a measured one from the Crystallography Open Database"}, "notes_on_the_results": {"notes": ["Band gap (CAM-B3LYP): 9.90 eV, direct, at Γ. r²SCAN's own gap is 5.52 eV, and direct."]}, "run_times": {"this_calculation": ["CAM-B3LYP single point (48 atoms, 12 k-points): 3.5 min on 32 vCPUs (Intel Xeon).", "The DFT code, double-range-separated hybrid single point with band energies (48 atoms, 12 k-points, bands at 6 k-points): 3.6 min on 32 vCPUs (Intel Xeon).", "Together these used 3.8 vCPU-hours."]}}